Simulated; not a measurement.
{"formula": "Ag4AuSb", "space_group": "Pm", "property": "Mössbauer parameters", "of": {"nucleus": "121Sb"}, "method": {"name": "r²SCAN", "program": "dft", "known_error": "In our tests its isomer shifts missed 16 measured ones by 0.5 mm/s on average, and its quadrupole couplings missed 83 measured ones of various elements, three of them Sb's, by 10% in the median."}, "notes": ["The parameters are for atoms at rest. Velocities are for the γ ray of 37.13 keV. The coupling is eQVzz, for the ground level's tabulated quadrupole moment Q of −543 mb (Stone, IAEA, INDC(NDS)-0833, 2021).", "The isomer shift is against InSb, from the density at the nucleus by a straight line that is fitted to the measured shifts of 16 sites. In our tests that line put InSb itself at +0.47 mm/s, and not at zero. How well it ranks similar crystals hasn't been tested.", "Spin–orbit coupling is left out, which can move the gradients at and beside Au and Sb. In our tests it moved some heavy elements' by next to nothing, and Bi's in Bi₂Se₃ by over half.", "The remaining notes are on the crystal's structure and ground state.", "The crystal's structure is within 0.1 Å of space group Amm2."], "caution": "Some of these results are doubtful; see the notes after them.", "values": {"sites": {"Sb": {"isomer_shift_mm_per_s": -2.69, "quadrupole_coupling_mm_per_s": -4.28, "Vzz_1e21_V_per_m2": 9.75, "asymmetry": 0.37, "Vzz_axis": "along a (towards a neighbouring Sb)"}}}, "structure": {"cell": {"a": 3.036, "b": 4.755, "c": 8.022, "beta": 100.43}, "sites": [["Ag", "1a", 0, 0, 0], ["Ag", "1a", 0.3056, 0, 0.6314], ["Ag", "1b", 0.1064, 0.5, 0.2161], ["Ag", "1b", 0.756, 0.5, 0.5257], ["Au", "1a", 0.6531, 0, 0.3162], ["Sb", "1b", 0.4218, 0.5, 0.8589]], "relaxed_in": "r²SCAN", "starting_structure": "a calculated one from the Alexandria database"}, "ground_state": {"method": "r²SCAN", "program": "dft", "energy_above_hull_meV_per_atom": 89, "magnetic_order": "none"}, "notes_on_the_results": {"notes": ["At Sb, a coarser mesh of k-points changes the quadrupole coupling by 0.47 mm/s.", "By Löwdin's projections, Sb's valence shell holds 1.84 s and 3.70 p electrons, of which the p orbital along the axis of Vzz holds 1.04 electrons, and the two across it 1.33 each on average. These counts move charge from anions to cations, so they compare only between sites with like neighbours, and to about 0.03 electron. In our tests such counts followed large changes of a gradient, but not always those of about 10%. In a few test crystals an s electron was worth about −19 mm/s of shift, and a p electron +1."]}, "run_times": {"this_property": ["r²SCAN single point with electric field gradients, 2 runs (6 atoms): 31 s (1,694 k-points) and 53 s (3,520 k-points) on 16 vCPUs (AMD EPYC).", "r²SCAN single point (6 atoms, 780 k-points): 86 s on 4 vCPUs (AMD EPYC).", "Together these used 28 vCPU-minutes."]}}